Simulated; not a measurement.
{"formula": "Zr3Si", "space_group": "P4_2/n", "property": "surface energy and work function", "of": {"face": "(1 1 0)", "termination": "2 Zr, with ZrSi at 0.44 Å beneath it as cut"}, "method": {"name": "r²SCAN on a slab", "program": "dft", "known_error": "In our r²SCAN tests, work functions were 0.2 eV too low on average and up to 0.7 (37 faces of 16 crystals), and five elements' mean surface energies within 21% of measurement; compounds' are untested."}, "notes": ["The surface stress is rough: in our test on one face of a metal, it went from 0.8 to 1.9 N/m with the mesh and the thickness.", "The cut breaks 28.3 Zr–Zr (3.10 to 3.73 Å) and 14.1 Zr–Si (2.80 to 2.90 Å) bonds per nm², for the two new faces together.", "The slab is bare and stoichiometric. A learned potential (PET-OMat) chose its cut and starting positions, from which r²SCAN relaxed it. A reconstruction may have been missed, and no other thickness was tried."], "values": {"surface_energy_J_per_m2": 1.83, "work_function_eV": 3.34, "tensile_surface_stress_averaged_over_directions_N_per_m": 1.1, "outer_atoms_move_out_from_slab_middle_A": {"Zr": -0.22}}, "structure": {"origin_choice": 2, "cell": {"a": 11.025, "c": 5.444}, "sites": [["Zr", "8g", 0.0338, 0.5707, 0.2403], ["Zr", "8g", 0.1121, 0.2223, 0.0275], ["Zr", "8g", 0.1417, 0.6678, 0.7178], ["Si", "8g", 0.0448, 0.2077, 0.5374]], "relaxed_in": "r²SCAN", "starting_structure": "a calculated one from the Materials Project", "slab": {"atoms": 64, "thickness_A": 15.6, "surface_cell": {"a": 5.44, "b": 15.59, "gamma": 90.0}}}, "ground_state": {"method": "r²SCAN", "program": "dft", "energy_above_hull_meV_per_atom": 24, "magnetic_order": "none"}, "run_times": {"this_property": ["The learned potential PET-OMat, first guess at the structure, which DFT may not use (32 atoms): 7 s on 4 vCPUs (Intel Xeon).", "The learned potential PET-OMat, screening and relaxations of candidate slabs, 4 runs: from 35 s (at most 112 atoms, 1 face) to 3.3 min (at most 112 atoms, 12 faces) on 16 vCPUs (Intel Xeon), summing to 6.7 min.", "r²SCAN relaxation in a fixed cell, 4 runs (cell with vacuum): from 77 s (32 atoms, 28 k-points, 6 steps) to 1.7 min (64 atoms, 16 k-points, 6 steps) on 16 vCPUs (AMD EPYC), summing to 5.7 min.", "r²SCAN single point, 3 runs (64 atoms, cell with vacuum): from 65 s (25 k-points) to 3.3 min (40 k-points) on 16 vCPUs, summing to 5.8 min.", "r²SCAN single point, 3 runs (32 atoms): from 2.1 min (300 k-points) to 7.0 min (360 k-points) on 4 vCPUs (Intel Xeon), summing to 14 min.", "r²SCAN single point (32 atoms, 50 k-points, cell with vacuum): 4 s on one H100 GPU.", "Together these used 5.8 vCPU-hours and 4 s of an H100.", "These runs were for 4 cuts of its faces together."]}}